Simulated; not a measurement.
{"formula": "NaCa2YCl8", "space_group": "P2/m", "property": "Bader charges", "method": {"name": "r²SCAN+rVV10, with Bader's analysis of the density", "program": "our DFT code", "known_error": "In our tests on over 100 crystals, our DFT code's and VASP's mean charges of an element differed by 0.01 e in the median, and by about 0.3 e at most, in perchlorates, where our DFT code's match a calculation with all the electrons."}, "notes": ["A Bader charge is not an oxidation state: in a salt it's usually smaller, and in an alloy it also counts how the atoms share the space.", "Our own script averages the atoms' charges, and gives any maximum of the density on a bond between two like atoms of a non-metal or metalloid to those atoms.", "The remaining notes are on the crystal's structure and ground state.", "The gap of a halide in r²SCAN+rVV10 is typically 25 to 35% too narrow, by our tests."], "values": {"mean_charges_e": {"Na": 0.89, "Ca": 1.61, "Y": 2.2, "Cl": -0.79}, "mean_basin_volumes_Å3": {"Na": 9.2, "Ca": 13.2, "Y": 14.0, "Cl": 34.1}}, "structure": {"cell": {"a": 6.128, "b": 8.213, "c": 6.448, "beta": 90.36}, "sites": [["Na", "1a", 0, 0, 0], ["Ca", "2l", 0.5, 0.2414, 0.5], ["Y", "1b", 0, 0.5, 0], ["Cl", "2m", 0.2631, 0, 0.3376], ["Cl", "2n", 0.2579, 0.5, 0.3367], ["Cl", "4o", 0.2366, 0.2653, 0.8406]], "relaxed_in": "r²SCAN+rVV10", "starting_structure": "a calculated one from the Alexandria database"}, "ground_state": {"method": "r²SCAN+rVV10", "program": "our DFT code", "energy_above_hull_meV_per_atom": 17, "magnetic_order": "none"}, "run_times": {"this_property": ["Our DFT code, r²SCAN+rVV10 single point with Bader charges (12 atoms, 108 k-points): 12 s on 16 vCPUs (Intel Xeon)."]}}